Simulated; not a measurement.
{"formula": "Sr3CaF8", "space_group": "I4/mmm", "property": "Seebeck coefficient against doping and temperature", "of": {"carriers": "holes"}, "method": {"name": "Boltzmann equation at a constant relaxation time, on r²SCAN's bands with spin–orbit coupling", "program": "The DFT code and BoltzTraP2 26.3.1", "known_error": "In our only tests with gaps over 1 eV in r²SCAN, on three oxides and TiCoSb, whose gaps reach 2.2 eV, it fell short of all 14 measured coefficients, typically by a third."}, "notes": ["BoltzTraP2 interpolated the bands from 99 k-points that symmetry leaves distinct, and misses further points near the edges by about 3 meV.", "Each mass is that of one parabolic band with as many holes and the same conductivity or Seebeck coefficient.", "The values without an axis are for grains of all orientations side by side.", "While one sign of carrier conducts, the coefficient depends on how the relaxation time changes with energy, and not on its length. The second set of values has scattering in proportion to the density of states, which in doped crystals missed measurements by more, nearly always falling short, and sometimes had the wrong sign.", "Doping only moves the Fermi level in the static crystal's bands, which is crude at 10²¹ per cm³. Phonon drag and polarons are left out, and whether the crystal can be so doped or so heated isn't calculated.", "The remaining notes are on the crystal's structure and ground state.", "The gap of a halide in r²SCAN is typically 25 to 35% too narrow, by our tests."], "caution": "Some of these results are doubtful; see the notes after them.", "structure": {"cell": {"a": 5.707, "c": 11.401}, "sites": [["Sr", "2a", 0, 0, 0], ["Sr", "4d", 0, 0.5, 0.25], ["Ca", "2b", 0, 0, 0.5], ["F", "16m", 0.243, 0.243, 0.3781]], "relaxed_in": "r²SCAN", "starting_structure": "a calculated one from the Alexandria database"}, "values": {"net_doping_per_cm3": [1e+18, 1e+19, 1e+20, 1e+21], "seebeck_coefficient_microvolt_per_K": {"300 K": [804, 606, 409, 226], "600 K": [910, 712, 514, 318], "900 K": [958, 760, 562, 364]}, "seebeck_coefficient_with_scattering_by_density_of_states_microvolt_per_K": {"300 K": [688, 490, 296, 121], "600 K": [822, 624, 426, 234], "900 K": [900, 702, 504, 309]}, "seebeck_coefficient_by_axis_microvolt_per_K": {"a": {"300 K": [812, 614, 418, 234], "600 K": [914, 716, 518, 322], "900 K": [963, 765, 567, 369]}, "c": {"300 K": [787, 589, 393, 211], "600 K": [900, 702, 504, 309], "900 K": [946, 748, 549, 352]}}, "conductivity_over_relaxation_time_1e18_per_ohm_m_s": {"300 K": [0.0079, 0.079, 0.78, 7.3], "600 K": [0.005, 0.05, 0.5, 4.8], "900 K": [0.0038, 0.038, 0.38, 3.8]}, "conductivity_over_relaxation_time_by_axis_1e18_per_ohm_m_s": {"a": {"300 K": [0.0077, 0.077, 0.77, 7.3], "600 K": [0.0051, 0.051, 0.51, 5.0], "900 K": [0.004, 0.04, 0.4, 4.0]}, "c": {"300 K": [0.0082, 0.082, 0.81, 7.2], "600 K": [0.0047, 0.047, 0.47, 4.5], "900 K": [0.0034, 0.034, 0.34, 3.4]}}, "fermi_level_below_the_valence_band_top_eV": {"300 K": [-0.16, -0.1, -0.04, 0.02], "600 K": [-0.42, -0.3, -0.18, -0.06], "900 K": [-0.69, -0.51, -0.33, -0.15]}, "conductivity_mass_in_electron_masses": {"300 K": [3.6, 3.6, 3.6, 3.9], "600 K": [5.7, 5.7, 5.7, 5.8], "900 K": [7.4, 7.4, 7.4, 7.5]}, "seebeck_mass_in_electron_masses": {"300 K": [11, 11, 11, 12], "600 K": [13, 13, 13, 13], "900 K": [12, 12, 12, 12]}, "highest_power_factor_over_relaxation_time_1e10_W_per_m_K2_s": {"300 K": 37, "600 K": 49, "900 K": 50}, "doping_at_that_power_factor_per_cm3": {"300 K": 1e+21, "600 K": 1e+21, "900 K": 1e+21}, "seebeck_coefficient_at_that_power_factor_microvolt_per_K": {"300 K": 226, "600 K": 318, "900 K": 364}, "gap_of_these_bands_eV": 7.62}, "ground_state": {"method": "r²SCAN", "program": "dft", "energy_above_hull_meV_per_atom": 10, "magnetic_order": "none"}, "notes_on_the_results": {"notes": ["The bands have a gap of 7.62 eV, against a gap of 7.62 eV without spin–orbit coupling.", "Within 0.3 eV of their top, the valence bands have maxima at the zone-boundary point k = (0, 0, 1) (one valley), at Γ (one valley, 0.01 eV lower), at the zone-boundary point k = (0, 0, 1) (one valley, 0.02 eV lower), at a point near k = (0.39, 0, 0) (4 valleys, 0.08 eV lower) and further off at other points. Here k is in the reciprocal axes of the conventional cell. Valleys with a barrier of under 15 meV between them count as one.", "The highest power factor is sought among the dopings of 10¹⁷ to 10²¹ per cm³ that give the coefficient the carriers' own sign, and leave the Fermi level within 0.5 eV of the gap. At 300, 600 and 900 K it is still rising at one of those limits."]}, "run_times": {"this_property": ["r²SCAN+SOC single point with band energies, 3 runs (12 atoms, 75 k-points): from 8 s (bands at 16 k-points) to 19 s (bands at 84 k-points) on 16 vCPUs (AMD EPYC), summing to 38 s.", "BoltzTraP2, band interpolation and Boltzmann transport (12 atoms, 19 bands, 99 irreducible k-points): 9 s on 4 vCPUs (Intel Xeon).", "BoltzTraP2, band interpolation and search for valleys (12 atoms, 19 bands, 99 irreducible k-points): 3 s on 4 vCPUs (Intel Xeon).", "Together these used 11 vCPU-minutes."]}}